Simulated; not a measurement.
{"formula": "RbAuPSeS2", "space_group": "C2/m", "property": "refractive index and optical absorption", "method": {"name": "r²SCAN+rVV10 by independent particles, moved to HSE06's gap, without excitons, local fields, phonons or spin–orbit coupling", "program": "dft", "known_error": "In our tests on 54 crystals with direct gaps over 1.2 eV, it missed the refractive index measured below the gap by 3% on average, while Abbe numbers were about a quarter too high, and absorption near the edge was often only half the measured."}, "notes": ["If p, d or f levels of Au form a band edge, spin–orbit coupling mixes them, which can brighten a weak or forbidden transition, though not one that parity forbids, and can shrink the spread between polarisations.", "The onsets share the error of HSE06's gap. In our tests on 150 semiconductors to which it gave 1 to 4 eV, HSE06 missed the measured gap by 0.3 eV on average, and was up to about 1 eV too narrow in ionic ones.", "Coordinates of k are in the reciprocal axes of the conventional cell.", "The remaining notes are on the crystal's structure and ground state.", "The gap in r²SCAN+rVV10 is typically 20 to 30% too narrow, by our tests."], "caution": "Some of these results are doubtful; see the notes after them.", "structure": {"cell": {"a": 12.237, "b": 6.999, "c": 7.922, "beta": 114.25}, "sites": [["Rb", "4i", 0.2048, 0, 0.7204], ["Au", "4g", 0, 0.2506, 0], ["P", "4i", 0.4709, 0, 0.3447], ["Se", "4i", 0.2799, 0, 0.2034], ["S", "8j", 0.056, 0.2546, 0.315]], "relaxed_in": "r²SCAN+rVV10", "starting_structure": "a calculated one from the Open Quantum Materials Database"}, "values": {"refractive_index_at_long_wavelengths": 2.36, "electronic_permittivity": 5.57, "refractive_index_at_589_nm": 2.52, "refractive_index_at_589_nm_by_polarisation": {"at 32° from c": 2.49, "along b": 2.49, "at 56° from a": 2.57}, "birefringence_at_long_wavelengths": 0.103, "birefringence_at_589_nm": 0.084, "abbe_number": null, "onset_of_direct_absorption_at_1_per_μm_eV": 2.57, "onset_above_band_gap_eV": 0.27, "onset_of_direct_absorption_at_10_per_μm_eV": 3.43, "direct_absorption_at_589_nm_per_μm": 0, "efficiency_of_an_ideal_solar_cell_0.5_μm_thick_by_direct_absorption_percent": 9.7}, "ground_state": {"method": "r²SCAN+rVV10", "program": "dft", "energy_above_hull_meV_per_atom": 2, "magnetic_order": "none"}, "notes_on_the_results": {"notes": ["Every transition is moved up by 0.59 eV, which makes the least direct gap 2.32 eV, as in HSE06. The band gap in HSE06 is 2.30 eV, and without phonons nothing is absorbed between the two.", "The transition across r²SCAN+rVV10's least direct gap, at the zone-boundary point k = (0, 0, 0.5), is weak: its Kane energy 2|p|²/m is 0.01 eV, as a mean over polarisations. The first transition at that point whose mean Kane energy is 1 eV or more lies 0.96 eV higher.", "Some polarisation reaches 1 per μm at 2.50 eV, and at 2.93 eV all of them do, a spread of 0.43 eV. The first polarisation lies along b and the last at 6° from a, 90° apart.", "Up to 9 eV, the mean ε₂, smoothed by 0.1 eV, has peaks of 6.8 at 6.5 eV and 5.8 at 8.0 eV.", "The mean index rises by 0.1822 from 656 to 486 nm, for an Abbe number of 8.3, which doesn't count, since the crystal absorbs at or near those wavelengths.", "Sunlight (AM1.5G) offers 9.0 mA/cm² above the band gap of 2.30 eV, of which a film 500 nm thick on a mirror, with no reflection at its front, absorbs 5.3. With only the radiative loss of a perfect absorber with that gap, a film's efficiency would be 9.7%.", "Spin–orbit coupling, which is left out, narrows the least direct gap by 0.08 eV, and may move the onsets by as much."]}, "run_times": {"this_property": ["HSE06 single point with band energies (12 atoms, 30 k-points, bands at 6 k-points): 14 s on 16 vCPUs (AMD EPYC).", "r²SCAN+rVV10 single point with independent-particle optics (12 atoms, 60 k-points, 118 bands, k·p interpolation between the k-points): 1.7 min on 4 vCPUs (Intel Xeon).", "r²SCAN+rVV10 single point with independent-particle optics (12 atoms, 60 k-points, 1 k-point for the optics, 22 empty bands): 52 s on 4 vCPUs (Intel Xeon).", "Together these used 14 vCPU-minutes."]}}